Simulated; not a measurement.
{"formula": "Sc8GeAs3Te4", "space_group": "R-3m", "property": "Bader charges", "method": {"name": "r²SCAN, with Bader's analysis of the density", "program": "our DFT code", "known_error": "In our tests on over 100 crystals, our DFT code's and VASP's mean charges of an element differed by 0.01 e in the median, and by about 0.3 e at most, in perchlorates, where our DFT code's match a calculation with all the electrons."}, "notes": ["A Bader charge is not an oxidation state: in a salt it's usually smaller, and in an alloy it also counts how the atoms share the space.", "Our own script averages the atoms' charges, and gives any maximum of the density on a bond between two like atoms of a non-metal or metalloid to those atoms.", "Electrons between the atoms, as in an electride, count as an atom's unless the density has a maximum there.", "The values leave out spin–orbit coupling."], "structure": {"cell": {"a": 7.983, "c": 20.022}, "sites": [["Sc", "6c", 0, 0, 0.2619], ["Sc", "18h", 0.1653, 0.8347, 0.0719], ["Ge", "3a", 0, 0, 0], ["As", "9e", 0.5, 0, 0], ["Te", "3b", 0, 0, 0.5], ["Te", "9d", 0.5, 0, 0.5]], "relaxed_in": "r²SCAN", "starting_structure": "a calculated one from the Alexandria database"}, "values": {"mean_charges_e": {"Sc": 1.61, "Ge": -1.99, "As": -1.86, "Te": -1.33}, "mean_basin_volumes_Å3": {"Sc": 11.8, "Ge": 31.7, "As": 31.4, "Te": 37.0}}, "ground_state": {"method": "r²SCAN", "program": "our DFT code", "energy_above_hull_meV_per_atom": 24, "magnetic_order": "none"}, "run_times": {"this_property": ["Our DFT code, r²SCAN single point with Bader charges (16 atoms, 700 k-points): 22 s on 16 vCPUs (AMD EPYC)."]}}